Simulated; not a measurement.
{"formula": "LiBa2AlGe2", "space_group": "Ibam", "property": "electric field gradients and quadrupole couplings", "method": {"name": "r²SCAN", "program": "dft", "known_error": "In our tests on 74 crystals, 83 quadrupole couplings of various elements lay typically 10% from the measured ones, and within 25% four times in five, though small ones can be far off."}, "notes": ["The gradients are for atoms at rest. Vzz is the tensor's principal value of largest size. A coupling is the size of eQVzz/h, for the isotope's tabulated quadrupole moment Q (Stone, IAEA, INDC(NDS)-0833, 2021)."], "caution": "Some of these results are doubtful; see the notes after them.", "values": {"sites": {"Li": {"Vzz_1e21_V_per_m2": 0.07, "asymmetry": 0.38, "isotope": "7Li", "quadrupole_coupling_size_MHz": 0.067, "highest_NQR_line_MHz": 0.034}, "Ba": {"Vzz_1e21_V_per_m2": 4.1, "asymmetry": 0.75, "isotope": "137Ba", "quadrupole_coupling_size_MHz": 23.4, "highest_NQR_line_MHz": 12.7}, "Al": {"Vzz_1e21_V_per_m2": 0.82, "asymmetry": 0.73, "Vzz_axis": "along c", "isotope": "27Al", "quadrupole_coupling_size_MHz": 2.89, "highest_NQR_line_MHz": 0.8}, "Ge": {"Vzz_1e21_V_per_m2": -4.31, "asymmetry": 0.75, "isotope": "73Ge", "quadrupole_coupling_size_MHz": 20.4, "highest_NQR_line_MHz": 3.25}}}, "structure": {"cell": {"a": 6.554, "b": 15.273, "c": 6.491}, "sites": [["Li", "4a", 0, 0, 0.25], ["Ba", "8j", 0.2387, 0.1614, 0], ["Al", "4b", 0.5, 0, 0.25], ["Ge", "8j", 0.2313, 0.4044, 0]], "relaxed_in": "r²SCAN", "starting_structure": "a calculated one from the Alexandria database"}, "ground_state": {"method": "r²SCAN", "program": "dft", "energy_above_hull_meV_per_atom": 0, "magnetic_order": "none"}, "notes_on_the_results": {"notes": ["By Löwdin's projections, Al's p orbital along the axis of Vzz holds 0.59 electrons, and the two across it 0.67 each on average. These counts move charge from anions to cations, so they compare only between sites with like neighbours, and to about 0.03 electron. In our tests an imbalance of under 0.2 electron followed the gradient poorly.", "At Li, Ba and Ge, a coarser mesh of k-points may change the gradient by up to a quarter, or by 0.04 × 10²¹ V/m² where it is small."]}, "run_times": {"this_property": ["r²SCAN single point with electric field gradients, 2 runs (12 atoms): 10 s (288 k-points) and 14 s (600 k-points) on 16 vCPUs (Intel Xeon).", "r²SCAN single point (12 atoms, 288 k-points): 14 s on 16 vCPUs (Intel Xeon).", "Together these used 10 vCPU-minutes."]}}